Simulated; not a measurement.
{"formula": "CaNi5P3", "space_group": "Cmcm", "property": "plasma frequency and Fermi velocity", "method": {"name": "r²SCAN", "program": "The DFT code and BoltzTraP2 26.3.1", "known_error": "In our tests on 28 metals, its plasma frequencies missed the measured ones by 13% in the median and were mostly too high, most of all in the magnets Fe and FeSn, at 1.7 and 2.6 times the measured."}, "notes": ["BoltzTraP2 interpolated the bands from 1120 irreducible k-points. The sums over the Fermi surface are at 300 K, without spin–orbit coupling. The plasma frequency is Drude's, unscreened. All electrons are taken to have one mean free path λ, which isn't calculated. Correlations that make electrons heavier are left out."], "structure": {"cell": {"a": 3.538, "b": 11.588, "c": 11.409}, "sites": [["Ca", "4c", 0, 0.1602, 0.25], ["Ni", "4a", 0, 0, 0], ["Ni", "8f", 0, 0.1988, 0.5705], ["Ni", "8f", 0, 0.4513, 0.1449], ["P", "4c", 0, 0.8833, 0.25], ["P", "8f", 0, 0.3811, 0.5404]], "relaxed_in": "r²SCAN", "starting_structure": "a calculated one from the Alexandria database"}, "values": {"plasma_frequency_eV": 2.53, "rms_fermi_velocity_1e5_m_per_s": 2.69, "resistivity_times_mean_free_path_1e-16_ohm_m2": 22.5, "lowest_plasma_frequency_eV": 2.18, "highest_plasma_frequency_eV": 3.09, "resistivity_times_mean_free_path_along_best_axis_1e-16_ohm_m2": 16.6, "resistivity_times_mean_free_path_along_worst_axis_1e-16_ohm_m2": 27.8}, "ground_state": {"method": "r²SCAN", "program": "dft", "energy_above_hull_meV_per_atom": 0, "magnetic_order": "none"}, "notes_on_the_results": {"notes": ["The plasma frequency is 3.09 eV along a, 2.22 along b and 2.18 along c, with a root mean square of 2.53. On their own k-mesh, these sums have 0.44 states per eV and atom at the Fermi level.", "The resistivity times λ is 16.6 × 10⁻¹⁶ Ω m² along a, 26.9 along c and 27.8 along b, with a harmonic mean of 22.5."]}, "run_times": {"this_property": ["r²SCAN single point with band energies, 8 runs (18 atoms, 192 k-points): from 17 s (bands at 68 k-points) to 48 s (bands at 320 k-points) on 16 vCPUs (AMD EPYC), summing to 4.6 min.", "BoltzTraP2, band interpolation and Boltzmann transport, 4 runs (18 atoms): from 3 s (8 bands, 68 irreducible k-points) to 9 s (8 bands, 1,120 irreducible k-points) on 4 vCPUs (AMD EPYC), summing to 19 s.", "Together these used 75 vCPU-minutes."]}}